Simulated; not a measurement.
{"formula": "Ba2LaCu2VO8", "space_group": "P4/mmm", "property": "phonon spectrum", "method": {"name": "harmonic phonons by finite displacements in r²SCAN", "program": "Our DFT code for the forces and phonopy 4.13 for the interpolation, with our own scripts for the force constants and sums", "known_error": "In our tests of r²SCAN, 11 of 136 crystals with a measured structure had an imaginary mode, and in 7 crystals whose lowest mode was at 20i to 73i cm⁻¹, VASP's lay within 9 cm⁻¹ of it."}, "notes": ["The force constants are from frozen waves at 6 distinct wavevectors, on a superlattice that is at least 7 Å across.", "The electrons are smeared by 0.15 eV, which weakens any anomaly that comes from the Fermi surface.", "The zone's boundary is listed only where a wave doubles the cell.", "The k-points can move a metal's low modes far: in our tests a denser mesh raised one by half in one metal, and made a large imaginary one real in another.", "The spectrum is that of this magnetic state, and weak moments that the real metal lacks could hide an instability.", "The dispersion's lines are in the reciprocal axes of the conventional cell, and run from Γ up to the wave that doubles the primitive cell. A point with * is interpolated, which is least sure for the lowest branches, and can make a real mode imaginary. On a superlattice under 10 Å across, a low mode with * can be off by half or more, as one was in our test of HfVGe.", "A negative frequency is an imaginary one.", "The remaining notes are on the crystal's structure and ground state.", "r²SCAN binds monovalent Cu in oxides too weakly against divalent Cu and the metal, by about 0.1 eV for each Cu atom in our test against measurement. So it makes Cu₂O unstable against CuO and Cu, though the real one is stable.", "Without a U, r²SCAN can turn an insulating oxide or halide with moments into a metal.", "r²SCAN can give a metal moments that are too large, or that the real one lacks, and can choose the wrong order."], "caution": "Some of these results are doubtful; see the notes after them.", "structure": {"cell": {"a": 3.91, "c": 11.822}, "sites": [["Ba", "2g", 0, 0, 0.3194], ["La", "1a", 0, 0, 0], ["Cu", "2h", 0.5, 0.5, 0.1492], ["V", "1d", 0.5, 0.5, 0.5], ["O", "2e", 0, 0.5, 0.5], ["O", "2h", 0.5, 0.5, 0.3466], ["O", "4i", 0, 0.5, 0.1339]], "relaxed_in": "r²SCAN", "starting_structure": "a calculated one from the Open Quantum Materials Database"}, "values": {"has_imaginary_modes": true, "most_imaginary_frequency_cm-1": -426, "most_imaginary_at": "Z", "highest_frequency_cm-1": 735, "optical_frequencies_at_gamma_cm-1": [-426, -426, 73, 73, 85, 85, 111, 122, 139, 139, 141, 151, 151, 152, 163, 163, 171, 213, 265, 265, 287, 294, 330, 330, 337, 337, 346, 352, 352, 404, 472, 490, 490, 516, 516, 518, 518, 620, 636], "frequencies_at_zone_boundary_cm-1": {"Z": [-426, -426, 41, 41, 45, 45, 65, 71, 95, 95, 131, 134, 138, 138, 152, 152, 163, 163, 173, 174, 214, 265, 265, 286, 330, 330, 336, 337, 337, 347, 352, 352, 388, 473, 490, 490, 516, 516, 518, 518, 619, 639], "X": [-421, 87, 90, 92, 93, 104, 106, 107, 116, 139, 148, 181, 182, 189, 189, 202, 205, 240, 244, 253, 261, 270, 285, 287, 316, 339, 345, 346, 349, 351, 411, 412, 434, 435, 435, 479, 482, 488, 494, 501, 548, 684], "R": [-421, 80, 92, 92, 97, 100, 106, 113, 123, 123, 154, 179, 184, 188, 196, 204, 205, 222, 244, 254, 256, 272, 282, 316, 316, 322, 338, 347, 349, 358, 411, 412, 435, 435, 435, 477, 483, 487, 495, 500, 550, 684], "M": [88, 106, 109, 109, 114, 114, 136, 141, 144, 147, 149, 149, 174, 174, 182, 227, 248, 248, 254, 254, 273, 274, 274, 281, 281, 290, 290, 307, 371, 371, 381, 381, 400, 447, 453, 453, 460, 472, 492, 524, 561, 735], "A": [94, 98, 109, 109, 114, 114, 138, 139, 144, 149, 149, 149, 176, 176, 182, 227, 235, 235, 269, 269, 272, 272, 273, 283, 283, 286, 286, 307, 371, 371, 381, 381, 398, 451, 453, 453, 457, 477, 491, 518, 565, 735]}, "dispersion_cm-1": {"(ζ, 0, 0)": {"ζ = 0": [-426, -426, 0, 0, 0, 73, 73, 85, 85, 111, 122, 139, 139, 141, 151, 151, 152, 163, 163, 171, 213, 265, 265, 287, 294, 330, 330, 337, 337, 346, 352, 352, 404, 472, 490, 490, 516, 516, 518, 518, 620, 636], "ζ = 1/4*": [-423, -155, 63, 74, 77, 90, 92, 94, 117, 121, 130, 153, 154, 161, 169, 169, 180, 195, 202, 220, 240, 260, 278, 291, 293, 303, 324, 343, 349, 351, 365, 395, 410, 463, 469, 474, 483, 506, 509, 515, 594, 644], "ζ = 1/2": [-421, 87, 90, 92, 93, 104, 106, 107, 116, 139, 148, 181, 182, 189, 189, 202, 205, 240, 244, 253, 261, 270, 285, 287, 316, 339, 345, 346, 349, 351, 411, 412, 434, 435, 435, 479, 482, 488, 494, 501, 548, 684]}, "(ζ, ζ, 0)": {"ζ = 0": [-426, -426, 0, 0, 0, 73, 73, 85, 85, 111, 122, 139, 139, 141, 151, 151, 152, 163, 163, 171, 213, 265, 265, 287, 294, 330, 330, 337, 337, 346, 352, 352, 404, 472, 490, 490, 516, 516, 518, 518, 620, 636], "ζ = 1/4*": [-224, -142, 78, 81, 94, 102, 103, 111, 112, 119, 148, 154, 165, 172, 191, 199, 212, 218, 218, 222, 252, 253, 253, 266, 282, 299, 315, 334, 343, 373, 382, 426, 430, 447, 448, 462, 464, 486, 494, 523, 575, 669], "ζ = 1/2": [88, 106, 109, 109, 114, 114, 136, 141, 144, 147, 149, 149, 174, 174, 182, 227, 248, 248, 254, 254, 273, 274, 274, 281, 281, 290, 290, 307, 371, 371, 381, 381, 400, 447, 453, 453, 460, 472, 492, 524, 561, 735]}, "(0, 0, ζ)": {"ζ = 0": [-426, -426, 0, 0, 0, 73, 73, 85, 85, 111, 122, 139, 139, 141, 151, 151, 152, 163, 163, 171, 213, 265, 265, 287, 294, 330, 330, 337, 337, 346, 352, 352, 404, 472, 490, 490, 516, 516, 518, 518, 620, 636], "ζ = 1/4*": [-426, -426, 22, 22, 36, 62, 62, 91, 91, 95, 128, 136, 138, 138, 151, 151, 163, 163, 164, 174, 213, 265, 265, 287, 312, 330, 330, 337, 337, 347, 352, 352, 399, 473, 490, 490, 516, 516, 518, 518, 619, 638], "ζ = 1/2": [-426, -426, 41, 41, 45, 45, 65, 71, 95, 95, 131, 134, 138, 138, 152, 152, 163, 163, 173, 174, 214, 265, 265, 286, 330, 330, 336, 337, 337, 347, 352, 352, 388, 473, 490, 490, 516, 516, 518, 518, 619, 639]}}, "density_of_states": {"bin_width_cm-1": 40, "percent_of_modes": [0, 3, 14, 8, 10, 8, 9, 7, 7, 5, 6, 8, 7, 1, 1, 1, 1, 1, 0], "percent_imaginary": 2.8}, "mean_frequency_cm-1": null, "zero_point_energy_meV_per_atom": null, "vibrational_entropy_J_per_K_mol_atoms": null, "isochoric_heat_capacity_J_per_K_mol_atoms": null}, "ground_state": {"method": "r²SCAN", "program": "our DFT code", "energy_above_hull_meV_per_atom": 86, "magnetic_order": "antiferromagnetic"}, "notes_on_the_results": {"notes": ["The imaginary modes weren't calculated again with more k-points, although too few can make one where the bands are steep.", "There are imaginary modes at 4 of the 6 wavevectors that were calculated. The lowest calculated mode is 426i cm⁻¹ at Z. It has 52% of its kinetic energy on V and 48% on O, and moves the atoms mostly perpendicular to c. So in r²SCAN the crystal would distort at 0 K, but that functional can invent such a mode in a magnetic metal. In our test it gave a stable ferromagnet (hcp Co) a mode of about 250i cm⁻¹ in two codes, where PBEsol has a real one at 266 cm⁻¹.", "The sums over the modes don't count as values, since they need every mode to be real. With every imaginary mode, which is 2.8% of all, taken as a real one of the same size, the sums over the zone give a mean frequency of 286 cm⁻¹, a zero-point energy of 53.2 meV per atom, and at 298 K an entropy of 23.4 and a heat capacity of 20.8 J/(K·mol of atoms). The lowest gap in the spectrum runs from 524 to 548 cm⁻¹.", "It's calculated as a metal, without LO–TO splitting, so if the real crystal has a gap, the top of each band of modes may be too low.", "The forces are those of its calculated antiferromagnetic order at 0 K."]}, "run_times": {"this_property": ["Our DFT code, r²SCAN single point, 44 runs (spin-polarised): from 33 s (28 atoms, 128 k-points) to 9.3 min (56 atoms, 64 k-points) on 16 vCPUs, summing to 2.6 h.", "phonopy, phonon spectrum and thermal properties from given force constants (14 atoms): 1 s on 4 vCPUs (AMD EPYC).", "phonopy, phonon density of states from given force constants (14 atoms): 1 s on 4 vCPUs (AMD EPYC).", "phonopy, phonon dispersion from given force constants (14 atoms): 1 s on 4 vCPUs (AMD EPYC).", "Together these used 41 vCPU-hours."]}}